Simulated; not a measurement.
{"formula": "Rb2NaAlO3", "space_group": "C2/m", "property": "band gap", "method": {"name": "HSE06, without phonons or spin–orbit coupling, but for the values that name the coupling", "program": "dft", "known_error": "In our tests on crystals other than halides to which it gave 4 to 6 eV, HSE06 missed 14 measured band gaps by 0.4 eV on average, nearly always too narrow, and 28 edges of absorption by as much, either way."}, "notes": ["HSE06's band edges were sought on its k-mesh, at points where the ground state's bands lie at or near their edges, and where its own levels pointed to a narrower gap. So a place that symmetry doesn't fix is usually taken from those bands, and is only rough.", "Coordinates of k are in the reciprocal axes of the conventional cell."], "structure": {"cell": {"a": 6.541, "b": 11.705, "c": 6.456, "beta": 102.48}, "sites": [["Rb", "4g", 0, 0.1937, 0], ["Rb", "4h", 0, 0.2761, 0.5], ["Na", "4i", 0.3817, 0, 0.1343], ["Al", "4i", 0.1661, 0, 0.652], ["O", "4i", 0.1187, 0, 0.3612], ["O", "8j", 0.2027, 0.3806, 0.2227]], "relaxed_in": "r²SCAN", "starting_structure": "a calculated one, made by putting other elements into a structure from the Materials Project or the Crystallography Open Database and relaxing it with the learned potential PET-OMat"}, "values": {"band_gap_eV": 4.26, "gap_type": "indirect", "valence_top_at": "near k = (0.39, 0.02, 0.04)", "conduction_bottom_at": "Γ", "least_direct_gap_eV": 4.3, "least_direct_gap_at": "Γ", "band_gap_with_spin_orbit_eV": 4.27}, "ground_state": {"method": "r²SCAN", "program": "dft", "energy_above_hull_meV_per_atom": 31, "band_gap_eV": 3.35, "magnetic_order": "none"}, "notes_on_the_results": {"notes": ["The gap with spin–orbit coupling is HSE06's, plus the 0.01 eV that the coupling adds to the gap in r²SCAN on this structure."]}, "run_times": {"this_property": ["HSE06 single point with band energies (14 atoms, 3×3×3 k-mesh, bands at 7 k-points): 12 s on 16 vCPUs (Intel Xeon).", "r²SCAN+SOC single point with band energies (14 atoms, 36 k-points, with a search for the band edges over many further k-points): 13 s on 16 vCPUs (Intel Xeon).", "Together these used 6.7 vCPU-minutes.", "Of these, the runs added for a study of the band edges with spin–orbit coupling (methods run: r²SCAN+SOC) used 3.5 vCPU-minutes.", "A calculation may also rest on runs that weren't added for it."]}}